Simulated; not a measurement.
{"formula": "C4H8Li2O8", "space_group": "P-1", "property": "Seebeck coefficient against doping and temperature", "of": {"carriers": "electrons"}, "method": {"name": "Boltzmann equation at a constant relaxation time, on HSE06's bands with spin–orbit coupling, as our own script fitted them to its levels and r²SCAN's", "program": "The DFT code and BoltzTraP2 26.3.1", "known_error": "In our only tests with gaps over 1 eV in r²SCAN, on three oxides and TiCoSb, whose gaps reach 2.2 eV, it fell short of all 14 measured coefficients, typically by a third. Our checks add no k-points between the lines that a note describes, so a value can occasionally be off by several times what they show, above all where many bands cross near an edge, as in a supercell."}, "notes": ["Each mass is that of one parabolic band with as many electrons and the same conductivity or Seebeck coefficient.", "The values without an axis are for grains of all orientations side by side. In so low a symmetry the axes are the conductivity's principal ones, which are found anew at each doping and temperature.", "While one sign of carrier conducts, the coefficient depends on how the relaxation time changes with energy, and not on its length. The second set of values has scattering in proportion to the density of states, which in doped crystals missed measurements by more, nearly always falling short, and sometimes had the wrong sign.", "The highest power factor is sought among the dopings of 10¹⁷ to 10²¹ per cm³ that give the coefficient the carriers' own sign, and leave the Fermi level within 0.5 eV of the gap.", "Doping only moves the Fermi level in the static crystal's bands, which is crude at 10²¹ per cm³. Phonon drag and polarons are left out, and whether the crystal can be so doped or so heated isn't calculated.", "The remaining notes are on the crystal's structure and ground state.", "The gap in r²SCAN+rVV10 is typically 20 to 30% too narrow, by our tests."], "structure": {"cell": {"a": 6.07, "b": 7.18, "c": 8.918, "alpha": 103.93, "beta": 91.16, "gamma": 100.55}, "sites": [["Li", "2i", 0.1472, 0.3957, 0.395], ["Li", "2i", 0.1608, 0.0025, 0.7727], ["H", "2i", 0.0984, 0.2337, 0.1085], ["H", "2i", 0.1371, 0.7062, 0.8523], ["H", "2i", 0.1344, 0.5829, 0.1282], ["H", "2i", 0.2226, 0.1633, 0.5191], ["H", "2i", 0.2565, 0.9187, 0.1267], ["H", "2i", 0.4497, 0.3071, 0.5526], ["H", "2i", 0.4684, 0.4872, 0.1985], ["H", "2i", 0.4582, 0.0728, 0.3495], ["C", "2i", 0.1028, 0.7469, 0.3566], ["C", "2i", 0.2496, 0.6754, 0.2253], ["C", "2i", 0.3807, 0.8447, 0.1669], ["C", "2i", 0.4948, 0.2369, 0.9741], ["O", "2i", 0.0096, 0.1282, 0.6586], ["O", "2i", 0.0128, 0.7554, 0.812], ["O", "2i", 0.1002, 0.6702, 0.4693], ["O", "2i", 0.2851, 0.1837, 0.9679], ["O", "2i", 0.3381, 0.2349, 0.4668], ["O", "2i", 0.3872, 0.5641, 0.2811], ["O", "2i", 0.3858, 0.6446, 0.9132], ["O", "2i", 0.4654, 0.0236, 0.7185]], "relaxed_in": "r²SCAN+rVV10", "starting_structure": "a measured one from the Crystallography Open Database"}, "values": {"net_doping_per_cm3": [1e+18, 1e+19, 1e+20, 1e+21], "seebeck_coefficient_microvolt_per_K": {"300 K": [-684, -485, -287, -89], "600 K": [-722, -523, -324, -117], "900 K": [-742, -543, -344, -139]}, "seebeck_coefficient_with_scattering_by_density_of_states_microvolt_per_K": {"300 K": [-659, -460, -263, -70], "600 K": [-709, -510, -312, -109], "900 K": [-737, -539, -340, -140]}, "seebeck_coefficient_by_axis_microvolt_per_K": {"best conducting": {"300 K": [-683, -484, -286, -87], "600 K": [-721, -522, -323, -117], "900 K": [-741, -542, -343, -138]}, "second": {"300 K": [-682, -483, -285, -84], "600 K": [-715, -517, -317, -107], "900 K": [-731, -532, -333, -125]}, "third": {"300 K": [-711, -513, -319, -142], "600 K": [-767, -569, -370, -165], "900 K": [-792, -593, -394, -190]}}, "conductivity_over_relaxation_time_1e18_per_ohm_m_s": {"300 K": [0.0058, 0.058, 0.57, 4.7], "600 K": [0.004, 0.04, 0.39, 3.3], "900 K": [0.003, 0.029, 0.29, 2.4]}, "conductivity_over_relaxation_time_by_axis_1e18_per_ohm_m_s": {"best conducting": {"300 K": [0.01, 0.1, 0.98, 8.1], "600 K": [0.0069, 0.069, 0.67, 5.5], "900 K": [0.005, 0.05, 0.49, 4.1]}, "second": {"300 K": [0.0065, 0.065, 0.64, 5.2], "600 K": [0.0044, 0.044, 0.43, 3.4], "900 K": [0.0031, 0.031, 0.3, 2.5]}, "third": {"300 K": [0.00083, 0.0083, 0.082, 0.85], "600 K": [0.0008, 0.008, 0.08, 0.78], "900 K": [0.00074, 0.0074, 0.073, 0.7]}}, "fermi_level_above_the_conduction_band_bottom_eV": {"300 K": [-0.15, -0.09, -0.03, 0.05], "600 K": [-0.35, -0.23, -0.11, 0.03], "900 K": [-0.56, -0.39, -0.21, 0.0]}, "conductivity_mass_in_electron_masses": {"300 K": [4.9, 4.9, 5.0, 6.0], "600 K": [7.0, 7.0, 7.1, 8.7], "900 K": [9.5, 9.6, 9.7, 12]}, "seebeck_mass_in_electron_masses": {"300 K": [4.4, 4.4, 4.3, 3.1], "600 K": [2.9, 2.9, 2.9, 2.2], "900 K": [2.3, 2.3, 2.2, 1.8]}, "highest_power_factor_over_relaxation_time_1e10_W_per_m_K2_s": {"300 K": 6.1, "600 K": 6.1, "900 K": 5.5}, "doping_at_that_power_factor_per_cm3": {"300 K": 3e+20, "600 K": 4e+20, "900 K": 5e+20}, "seebeck_coefficient_at_that_power_factor_microvolt_per_K": {"300 K": -185, "600 K": -196, "900 K": -198}, "gap_of_these_bands_eV": 6.45}, "ground_state": {"method": "r²SCAN+rVV10", "program": "dft", "energy_above_hull_meV_per_atom": 91, "magnetic_order": "none"}, "notes_on_the_results": {"notes": ["The bands are r²SCAN's, corrected by a fit to HSE06's own levels at 37 k-points. Near the edges the fit misses a point that is left out of it by about 4 meV, on average.", "The bands have a gap of 6.45 eV, against a gap of 5.17 eV in r²SCAN with spin–orbit coupling.", "Within 0.3 eV of their bottom, the conduction bands have minima at the zone-boundary point k = (0, 0.5, 0) (one valley). Here k is in the reciprocal axes of the conventional cell. Valleys with a barrier of under 15 meV between them count as one. Where two bands cross, the interpolation can make the crossing look like a valley.", "The sums count the calculated bands' states within 1.2 eV of the band edges, with BoltzTraP2's limit on the Fermi function's argument (fd._FD_XMAX) set to 60. For the second set, our script finds the mean squared velocity at each energy in bins of 0.005 meV, on up to eight randomly shifted k-meshes.", "BoltzTraP2 interpolated the bands from 964 k-points that symmetry leaves distinct, and misses further points near the edges by about 1 meV. The crystal's lattice planes lie up to 8.6 Å apart, so each k-point near a band edge was put on a line of 16 across the zone, at right angles to those planes. As a check, the sums were repeated with lines of half as many, and with a Fourier series that is smoother from one line to the next, each time with other random shifts. That changes the given tables of Seebeck coefficients and conductivities by 1% or less, with a coefficient's size taken as at least 86 μV/K and at most 500."]}, "run_times": {"this_property": ["r²SCAN single point, 2 runs (44 atoms): 9 s (36 k-points) and 15 s (120 k-points) on 16 vCPUs (AMD EPYC).", "r²SCAN single point with band energies, 3 runs (44 atoms, 36 k-points): from 9 s (bands at 15 k-points) to 19 s (bands at 103 k-points) on 16 vCPUs (AMD EPYC), summing to 41 s.", "r²SCAN+SOC single point with band energies, 7 runs (44 atoms, 36 k-points): from 14 s (bands at 7 k-points) to 81 s (bands at 75 k-points) on 16 vCPUs, summing to 5.8 min.", "Gaussian-process model of a hybrid's correction to the bands, 3 runs: 2 to 3 s each on 4 vCPUs (AMD EPYC), summing to 7 s.", "HSE06+SOC single point with band energies, 3 runs (44 atoms, 12 k-points, light settings): from 61 s (bands at 12 k-points) to 2.0 min (bands at 9 k-points) on 32 vCPUs, summing to 4.2 min.", "r²SCAN+SOC single point with band energies, 7 runs (44 atoms, 36 k-points): from 50 s to 7.2 min (both of those: bands at 92 k-points) on 16 vCPUs (Intel Xeon), summing to 18 min.", "BoltzTraP2, band interpolation and Boltzmann transport, 3 runs (44 atoms, 17 bands): from 18 s (484 irreducible k-points) to 25 s (964 irreducible k-points) on 4 vCPUs (AMD EPYC), summing to 65 s.", "BoltzTraP2, band interpolation and search for valleys (44 atoms, 17 bands, 330 irreducible k-points): 2 s on 4 vCPUs (AMD EPYC).", "Together these used 8.8 vCPU-hours."]}}